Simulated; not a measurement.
{"formula": "Zn6Ga12Al", "space_group": "R-3", "property": "Bader charges", "method": {"name": "r²SCAN, with Bader's analysis of the density", "program": "our DFT code", "known_error": "In our tests on over 100 crystals, our DFT code's and VASP's mean charges of an element differed by 0.01 e in the median, and by about 0.3 e at most, in perchlorates, where our DFT code's match a calculation with all the electrons."}, "notes": ["Sites are numbered by element in the order of the structure's list, and are given only where an element's atoms differ by 0.05 e or more.", "A Bader charge is not an oxidation state: in a salt it's usually smaller, and in an alloy it also counts how the atoms share the space.", "Our own script averages the atoms' charges, and gives any maximum of the density on a bond between two like atoms of a non-metal or metalloid to those atoms.", "Electrons between the atoms, as in an electride, count as an atom's unless the density has a maximum there."], "structure": {"cell": {"a": 10.77, "c": 10}, "sites": [["Zn", "18f", 0.0311, 0.1547, 0.6964], ["Ga", "18f", 0.059, 0.2638, 0.4364], ["Ga", "18f", 0.0699, 0.4666, 0.5998], ["Al", "3a", 0, 0, 0]], "relaxed_in": "r²SCAN", "starting_structure": "a calculated one from the Alexandria database"}, "values": {"mean_charges_e": {"Zn": 0.04, "Ga": -0.11, "Al": 1.11}, "charges_of_unlike_sites_e": {"Ga1": -0.03, "Ga2": -0.19}, "mean_basin_volumes_Å3": {"Zn": 15.9, "Ga": 18.9, "Al": 12.9}}, "ground_state": {"method": "r²SCAN", "program": "our DFT code", "energy_above_hull_meV_per_atom": 81, "magnetic_order": "none"}, "run_times": {"this_property": ["Our DFT code, r²SCAN single point with Bader charges (19 atoms, 7×7×7 k-mesh): 18 s on 16 vCPUs (AMD EPYC)."]}}